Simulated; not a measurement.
{"formula": "NdVO4", "space_group": "I4_1/amd", "property": "the electronic and static permittivities, Born charges and optical vibrations at Γ", "method": {"name": "the dielectric response, starting from the crystal as relaxed in HSE06", "program": "our DFT code", "run_in": "HSE06", "as_run": ["Our DFT code calculated the response to a field and the vibrations at Γ by perturbation theory in HSE06, for the relaxed crystal."], "by_quantity": ["birefringence: HSE06, of the electrons alone, at long wavelengths; in size", "refractive index: HSE06, of the electrons alone, at long wavelengths"], "in_general": "Perturbation theory gives the electronic permittivity and, except in most magnets, the Born charges. Where it can't take the ground state's functional, another stands in. Harmonic vibrations give the ions' part. Against measurements, r²SCAN's electronic permittivity was typically 5% off (HSE06's 2%), at worst 31% high or 66% low, and the top frequency 3%. Across 120 crystals, r²SCAN's static permittivity was typically 4% off below 20, and 21% above. Our DFT code gives the electrons' response and force constants. A repeat uses VASP. Our own scripts take slopes where runs give only forces or Berry phases, impose symmetry and sum rules, find the modes, and apply Gonze and Lee's formulas.", "caveats": ["Our PAW files hold the 4f electrons of Nd in the core, as those of a trivalent ion, so its 4f moments and levels are left out unless a method treats that shell by name."]}, "notes": ["Our DFT code calculated the response to a field and the vibrations at Γ by perturbation theory in HSE06, for the relaxed crystal."], "structure": {"origin_choice": 2, "cell": {"a": 7.358, "c": 6.415}, "sites": [["Nd", "4a", 0, 0.75, 0.125], ["V", "4b", 0, 0.25, 0.375], ["O", "16h", 0, 0.0719, 0.2068]], "relaxed_in": "HSE06", "starting_structure": "a measured one from the Crystallography Open Database"}, "values": {"electronic_permittivity": 3.69, "static_permittivity": 10.8, "refractive_index": 1.922, "birefringence": 0.194, "lowest_optical_vibration_at_Γ_in_cm⁻¹": 98, "highest_vibration_at_Γ_without_the_longitudinal_shift_in_cm⁻¹": 922, "highest_vibration_at_Γ_with_the_longitudinal_shift_in_cm⁻¹": 977}, "notes_on_the_results": {"notes": ["Electronic permittivity ε∞, with the ions held: 3.44 in the plane of a and b and 4.20 along c, with a mean of 3.69. Well below the gap and above the vibrations, the mean gives a refractive index of 1.922, and the birefringence is 0.194, with the higher index for a field along c.", "Born charges in e, as means over directions: Nd +4.44 (principal values +4.13, +4.13 and +5.06), V +3.97 (principal values +3.46, +3.46 and +4.99), O −2.10 (principal values −3.99, −1.53 and −0.79).", "Static permittivity, with the ions free and the cell held: 9.35 in the plane of a and b and 13.7 along c, with a mean of 10.8. Of the 7.11 that the ions add to the mean, 2.68 comes from the vibration at 166 cm⁻¹ (kinetic energy 38% Nd, 36% O and 27% V), 2.60 from that at 223 cm⁻¹ (46% O, 42% Nd and 12% V) and 0.88 from that at 794 cm⁻¹ (66% O and 34% V). The polar vibrations' mean frequency, weighted by what each adds and taken over inverse squares, is 213 cm⁻¹.", "Optical vibrations at Γ, without the longitudinal shift, run from 98 to 922 cm⁻¹, and number 33. The lowest one's kinetic energy is 100% O, and the highest one's 100% O. With the field that a long polar wave brings, the highest frequency in any direction is 977 cm⁻¹, and that vibration's kinetic energy is 65% O and 34% V."]}, "run_times": {"this_calculation": ["Our DFT code, HSE06 DFPT Γ-point phonons with their ground state (12 atoms, 45 k-points): 9.4 min on 16 vCPUs (AMD EPYC).", "Our DFT code, HSE06 single point (12 atoms, 3×3×3 k-mesh): 12 s on 16 vCPUs (AMD EPYC).", "Our DFT code, HSE06 DFPT permittivity and Born charges with their ground state (12 atoms, 3×3×3 k-mesh): 3.3 min on 16 vCPUs (AMD EPYC).", "Together these used 3.5 vCPU-hours."]}}